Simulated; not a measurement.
{"series": "the passivants of one N vacancy (at N274, a vacancy of N) in a stack of Si₃N₄ on the polar faces of GaN, by the passivant", "what_changes": "the passivant", "about": "These values are gathered from the members' own records, and the series may have further members that aren't given here. A pair of members is compared in the methods that have both. The methods disagree on it if two put it in opposite orders, each by more than any stated margin, and it's otherwise too close to tell if one is within that margin. Signs are counted likewise. A percentage is null where the mean size is within the margin. Agreement between methods doesn't show that they're right.", "quantities": [{"quantity": "the binding energy against the free atoms or radicals, in eV, with the Fermi level at mid-gap in GaN", "methods_and_checks": ["Plane-wave PAW DFT, with waves that fade out about a cutoff of 510 eV and end at 561, the one k-point (¼, ¼, ¼) and 0.01 eV of Gaussian smearing. The meta-GGA r²SCAN and the screened hybrid HSE06 each relaxed all the atoms, at a fixed lattice. The learned potential PET-MAD proposed the forms. Each defect is in its lowest held charge, and a group such as OH is whole unless a note says otherwise. A layer's band edges are calculated apart, in the same functional on a k-mesh, and lined up by the potential at its inner atoms. They are the bulk material's, and lack a thin layer's confinement, though a monolayer's are those of the lone sheet. A crystal's have r²SCAN's shift from spin–orbit coupling, which nothing else has, and a glass's lie in the tails of its bands. Against 10 measured activation energies of H₂'s reaction with dangling bonds and of the H's loss, with zero-point terms, HSE06 was 0.35 eV off on average (16% of their size). That missed our marks, but beat predicting no change between like cases. The others' mean misses were: HISS 0.36 eV (17%), r²SCAN 0.39 eV (18%). At the Si and Ge of a channel, its barriers counted from H₂ in the gas were on average 0.33 eV too low (21%), and its energies to free an H atom 0.48 eV too high (18%). Some of the measured barriers count from H₂ dissolved in the oxide, which could move that first error by 0.1 eV (6%) either way. Those are all in Si, SiGe, SiC or SiO₂, and no other material's, passivant's or step's energy was checked. r²SCAN's anharmonic X–H stretches were on average 2.6% from 12 measured ones, some of them on free surfaces. That failed our check, as it did no better between like cases than predicting no change. Against 10 measured levels of dangling bonds at Si and SiC under SiO₂, HSE06 was 0.58 eV off on average (28% of the gap). That failed our check, as it did no better between like cases than predicting no change. On Si its +1/0 levels were on average 0.31 eV too low (28%), and its 0/−1 levels 0.13 eV too high (12%). On SiC those of a C adatom over a second-layer C, which may not be the measured centre, were 2.01 eV too high (62%). On the hollow site, which was tried afterwards, its +1/0 level was 0.43 eV too low (13%), and its 0/−1 level 0.92 eV too high (28%). Against 46 measured levels of main-group defects in bulk crystals, placed in the middle of such stacks' channels, HSE06 gave a value for 43, and was 0.13 eV off on average (7% of the gap). That missed our marks, but beat predicting no change between like cases. Against 24 measured levels of transition metals placed likewise, HSE06 was 0.18 eV off on average (13% of the gap). That passed our check. Against 9 measured levels in insulators, which are less surely assigned, HSE06 gave a value for 7, and was 0.54 eV off on average (8% of the insulator's calculated gap), mostly too low. That missed our marks, but beat predicting no change between like cases. Against 36 measured valence offsets at insulators, HSE06 was 0.73 eV off on average (36% of their size), mostly too low. That missed our marks, but beat predicting no change between like cases. HSE06's isotropic hyperfine couplings were a median of 22% from 9 measured ones. That missed our marks, but beat predicting no change between like cases. For Si₃N₄ on the polar faces of GaN, the HSE06 barrier for holes from amorphous Si₃N₄ into GaN, at its (0001) face, is 0.10 eV (23%) over the median of 4 laboratories' measurements, which span 1.6 eV. For Si₃N₄ on the polar faces of GaN, the HSE06 barrier for holes from GaN into amorphous Si₃N₄, at its (000-1) face, is 0.51 eV (11% of the latter layer's calculated gap) under the median of 2 laboratories' measurements. At the nitride's K centre (a dangling bond on Si with three N behind it), HSE06 had the neutral's spin on that Si, as measured, at 6 of 6 sites, and the measured negative U at 2 of 6 sites (with no value at 1). The mean of its two levels was 1.22 eV too low (27% of the gap). This is no independent check. "], "members": [{"member": "2 F", "note": "At mid-gap HSE06 has the charge +1 when bare, and +1 with the passivant. ", "HSE06": 9.12, "HISS": 9.61, "r²SCAN": 9.64}, {"member": "2 H", "note": "At mid-gap HSE06 has the charge +1 when bare, and +3 with the passivant. In HSE06's charge +3 the passivant has left the vacancy's neighbours, and bonds only to N5 and N259. That charge's energies and levels are those of the open vacancy with the passivant beside it. In HSE06's charge +2 the passivant has left the vacancy's neighbours, and bonds only to N5 and N259. That charge's energies and levels are those of the open vacancy with the passivant beside it. ", "HSE06": 6.22, "HISS": 6.27, "r²SCAN": 6.18}, {"member": "F", "note": "At mid-gap HSE06 has the charge +1 when bare, and +2 with the passivant. ", "HSE06": 4.57, "r²SCAN": 4.71}, {"member": "H", "note": "At mid-gap HSE06 has the charge +1 when bare, and +2 with the passivant. In HSE06's charge +2 the passivant has left the vacancy's neighbours, and bonds only to N1. The vacancy has itself moved or spread, so that charge's energies and levels include a rearrangement. In HSE06's charge +1 the passivant has left the vacancy's neighbours, and bonds only to N244. That charge's energies and levels are those of the open vacancy with the passivant beside it. In HSE06's charge 0 the passivant has left the vacancy's neighbours, and bonds only to N244. That charge's energies and levels are those of the open vacancy with the passivant beside it. This site's other passivants may count from the higher form, so their energies needn't compare with these. Bare: In charge +1, as in the passivated +2, N251 has passed from Si226 to Si192, and Si187 has bonded to Si226. The levels with +1 include that rebonding.", "HSE06": 3.79, "HISS": 3.79, "r²SCAN": 3.66}, {"member": "O", "note": "At mid-gap HSE06 has the charge +1 when bare, and +1 with the passivant. ", "HSE06": 7.52, "HISS": 7.79, "r²SCAN": 7.82}]}, {"quantity": "the energy that passivation takes up, in eV, with atoms exchanged with their elements and the Fermi level at mid-gap in GaN", "methods_and_checks": ["Plane-wave PAW DFT, with waves that fade out about a cutoff of 510 eV and end at 561, the one k-point (¼, ¼, ¼) and 0.01 eV of Gaussian smearing. The meta-GGA r²SCAN and the screened hybrid HSE06 each relaxed all the atoms, at a fixed lattice. The learned potential PET-MAD proposed the forms. Each defect is in its lowest held charge, and a group such as OH is whole unless a note says otherwise. A layer's band edges are calculated apart, in the same functional on a k-mesh, and lined up by the potential at its inner atoms. They are the bulk material's, and lack a thin layer's confinement, though a monolayer's are those of the lone sheet. A crystal's have r²SCAN's shift from spin–orbit coupling, which nothing else has, and a glass's lie in the tails of its bands. Against 10 measured activation energies of H₂'s reaction with dangling bonds and of the H's loss, with zero-point terms, HSE06 was 0.35 eV off on average (16% of their size). That missed our marks, but beat predicting no change between like cases. The others' mean misses were: HISS 0.36 eV (17%), r²SCAN 0.39 eV (18%). At the Si and Ge of a channel, its barriers counted from H₂ in the gas were on average 0.33 eV too low (21%), and its energies to free an H atom 0.48 eV too high (18%). Some of the measured barriers count from H₂ dissolved in the oxide, which could move that first error by 0.1 eV (6%) either way. Those are all in Si, SiGe, SiC or SiO₂, and no other material's, passivant's or step's energy was checked. r²SCAN's anharmonic X–H stretches were on average 2.6% from 12 measured ones, some of them on free surfaces. That failed our check, as it did no better between like cases than predicting no change. Against 10 measured levels of dangling bonds at Si and SiC under SiO₂, HSE06 was 0.58 eV off on average (28% of the gap). That failed our check, as it did no better between like cases than predicting no change. On Si its +1/0 levels were on average 0.31 eV too low (28%), and its 0/−1 levels 0.13 eV too high (12%). On SiC those of a C adatom over a second-layer C, which may not be the measured centre, were 2.01 eV too high (62%). On the hollow site, which was tried afterwards, its +1/0 level was 0.43 eV too low (13%), and its 0/−1 level 0.92 eV too high (28%). Against 46 measured levels of main-group defects in bulk crystals, placed in the middle of such stacks' channels, HSE06 gave a value for 43, and was 0.13 eV off on average (7% of the gap). That missed our marks, but beat predicting no change between like cases. Against 24 measured levels of transition metals placed likewise, HSE06 was 0.18 eV off on average (13% of the gap). That passed our check. Against 9 measured levels in insulators, which are less surely assigned, HSE06 gave a value for 7, and was 0.54 eV off on average (8% of the insulator's calculated gap), mostly too low. That missed our marks, but beat predicting no change between like cases. Against 36 measured valence offsets at insulators, HSE06 was 0.73 eV off on average (36% of their size), mostly too low. That missed our marks, but beat predicting no change between like cases. HSE06's isotropic hyperfine couplings were a median of 22% from 9 measured ones. That missed our marks, but beat predicting no change between like cases. For Si₃N₄ on the polar faces of GaN, the HSE06 barrier for holes from amorphous Si₃N₄ into GaN, at its (0001) face, is 0.10 eV (23%) over the median of 4 laboratories' measurements, which span 1.6 eV. For Si₃N₄ on the polar faces of GaN, the HSE06 barrier for holes from GaN into amorphous Si₃N₄, at its (000-1) face, is 0.51 eV (11% of the latter layer's calculated gap) under the median of 2 laboratories' measurements. At the nitride's K centre (a dangling bond on Si with three N behind it), HSE06 had the neutral's spin on that Si, as measured, at 6 of 6 sites, and the measured negative U at 2 of 6 sites (with no value at 1). The mean of its two levels was 1.22 eV too low (27% of the gap). This is no independent check. "], "members": [{"member": "2 F", "note": "At mid-gap HSE06 has the charge +1 when bare, and +1 with the passivant. ", "HSE06": -7.57, "HISS": -8.31, "r²SCAN": -7.93}, {"member": "2 H", "note": "At mid-gap HSE06 has the charge +1 when bare, and +3 with the passivant. In HSE06's charge +3 the passivant has left the vacancy's neighbours, and bonds only to N5 and N259. That charge's energies and levels are those of the open vacancy with the passivant beside it. In HSE06's charge +2 the passivant has left the vacancy's neighbours, and bonds only to N5 and N259. That charge's energies and levels are those of the open vacancy with the passivant beside it. "}, {"member": "F", "note": "At mid-gap HSE06 has the charge +1 when bare, and +2 with the passivant. ", "HSE06": -3.79, "r²SCAN": -3.85}, {"member": "H", "note": "At mid-gap HSE06 has the charge +1 when bare, and +2 with the passivant. In HSE06's charge +2 the passivant has left the vacancy's neighbours, and bonds only to N1. The vacancy has itself moved or spread, so that charge's energies and levels include a rearrangement. In HSE06's charge +1 the passivant has left the vacancy's neighbours, and bonds only to N244. That charge's energies and levels are those of the open vacancy with the passivant beside it. In HSE06's charge 0 the passivant has left the vacancy's neighbours, and bonds only to N244. That charge's energies and levels are those of the open vacancy with the passivant beside it. This site's other passivants may count from the higher form, so their energies needn't compare with these. Bare: In charge +1, as in the passivated +2, N251 has passed from Si226 to Si192, and Si187 has bonded to Si226. The levels with +1 include that rebonding.", "HSE06": -1.53, "HISS": -1.52, "r²SCAN": -1.32}, {"member": "O", "note": "At mid-gap HSE06 has the charge +1 when bare, and +1 with the passivant. ", "HSE06": -4.8, "r²SCAN": -4.99}]}, {"quantity": "the level +2/+1 with the passivant, in eV over the valence edge of GaN", "methods_and_checks": ["Plane-wave PAW DFT, with waves that fade out about a cutoff of 510 eV and end at 561, the one k-point (¼, ¼, ¼) and 0.01 eV of Gaussian smearing. The meta-GGA r²SCAN and the screened hybrid HSE06 each relaxed all the atoms, at a fixed lattice. The learned potential PET-MAD proposed the forms. Each defect is in its lowest held charge, and a group such as OH is whole unless a note says otherwise. A layer's band edges are calculated apart, in the same functional on a k-mesh, and lined up by the potential at its inner atoms. They are the bulk material's, and lack a thin layer's confinement, though a monolayer's are those of the lone sheet. A crystal's have r²SCAN's shift from spin–orbit coupling, which nothing else has, and a glass's lie in the tails of its bands. Against 10 measured activation energies of H₂'s reaction with dangling bonds and of the H's loss, with zero-point terms, HSE06 was 0.35 eV off on average (16% of their size). That missed our marks, but beat predicting no change between like cases. The others' mean misses were: HISS 0.36 eV (17%), r²SCAN 0.39 eV (18%). At the Si and Ge of a channel, its barriers counted from H₂ in the gas were on average 0.33 eV too low (21%), and its energies to free an H atom 0.48 eV too high (18%). Some of the measured barriers count from H₂ dissolved in the oxide, which could move that first error by 0.1 eV (6%) either way. Those are all in Si, SiGe, SiC or SiO₂, and no other material's, passivant's or step's energy was checked. r²SCAN's anharmonic X–H stretches were on average 2.6% from 12 measured ones, some of them on free surfaces. That failed our check, as it did no better between like cases than predicting no change. Against 10 measured levels of dangling bonds at Si and SiC under SiO₂, HSE06 was 0.58 eV off on average (28% of the gap). That failed our check, as it did no better between like cases than predicting no change. On Si its +1/0 levels were on average 0.31 eV too low (28%), and its 0/−1 levels 0.13 eV too high (12%). On SiC those of a C adatom over a second-layer C, which may not be the measured centre, were 2.01 eV too high (62%). On the hollow site, which was tried afterwards, its +1/0 level was 0.43 eV too low (13%), and its 0/−1 level 0.92 eV too high (28%). Against 46 measured levels of main-group defects in bulk crystals, placed in the middle of such stacks' channels, HSE06 gave a value for 43, and was 0.13 eV off on average (7% of the gap). That missed our marks, but beat predicting no change between like cases. Against 24 measured levels of transition metals placed likewise, HSE06 was 0.18 eV off on average (13% of the gap). That passed our check. Against 9 measured levels in insulators, which are less surely assigned, HSE06 gave a value for 7, and was 0.54 eV off on average (8% of the insulator's calculated gap), mostly too low. That missed our marks, but beat predicting no change between like cases. Against 36 measured valence offsets at insulators, HSE06 was 0.73 eV off on average (36% of their size), mostly too low. That missed our marks, but beat predicting no change between like cases. HSE06's isotropic hyperfine couplings were a median of 22% from 9 measured ones. That missed our marks, but beat predicting no change between like cases. For Si₃N₄ on the polar faces of GaN, the HSE06 barrier for holes from amorphous Si₃N₄ into GaN, at its (0001) face, is 0.10 eV (23%) over the median of 4 laboratories' measurements, which span 1.6 eV. For Si₃N₄ on the polar faces of GaN, the HSE06 barrier for holes from GaN into amorphous Si₃N₄, at its (000-1) face, is 0.51 eV (11% of the latter layer's calculated gap) under the median of 2 laboratories' measurements. At the nitride's K centre (a dangling bond on Si with three N behind it), HSE06 had the neutral's spin on that Si, as measured, at 6 of 6 sites, and the measured negative U at 2 of 6 sites (with no value at 1). The mean of its two levels was 1.22 eV too low (27% of the gap). This is no independent check. "], "members": [{"member": "2 F", "HSE06": 0.59, "HISS": 1.19, "TASK": 0.14, "r²SCAN": 0.11}, {"member": "2 H", "note": "In HSE06 these two charges are never the lowest together. In HSE06's charge +3 the passivant has left the vacancy's neighbours, and bonds only to N5 and N259. That charge's energies and levels are those of the open vacancy with the passivant beside it. In HSE06's charge +2 the passivant has left the vacancy's neighbours, and bonds only to N5 and N259. That charge's energies and levels are those of the open vacancy with the passivant beside it. ", "HSE06": -0.04, "HISS": 0.16, "TASK": -0.73, "r²SCAN": -0.59}, {"member": "H", "note": "In HSE06 these two charges are never the lowest together. In HSE06's charge +2 the passivant has left the vacancy's neighbours, and bonds only to N1. The vacancy has itself moved or spread, so that charge's energies and levels include a rearrangement. In HSE06's charge +1 the passivant has left the vacancy's neighbours, and bonds only to N244. That charge's energies and levels are those of the open vacancy with the passivant beside it. In HSE06's charge 0 the passivant has left the vacancy's neighbours, and bonds only to N244. That charge's energies and levels are those of the open vacancy with the passivant beside it. This site's other passivants may count from the higher form, so their energies needn't compare with these. Bare: In charge +1, as in the passivated +2, N251 has passed from Si226 to Si192, and Si187 has bonded to Si226. The levels with +1 include that rebonding.", "HSE06": 4.1, "HISS": 4.64, "TASK": 3.6, "r²SCAN": 3.23}], "agreement": {"margin": 0.05, "HISS against HSE06": {"on_each_member's_sign": {"agree": 2, "disagree": 0, "too_close_to_tell": 1}, "on_each_pair's_order": {"agree": 3, "disagree": 0}, "mean_difference": 0.447, "mean_absolute_difference_as_percent_of_the_mean_size": 28.3, "mean_absolute_difference_in_changes_between_members_as_percent_of_their_mean_size": 9.7}, "TASK against HSE06": {"on_each_member's_sign": {"agree": 2, "disagree": 0, "too_close_to_tell": 1}, "on_each_pair's_order": {"agree": 3, "disagree": 0}, "mean_difference": -0.547, "mean_absolute_difference_as_percent_of_the_mean_size": 34.7, "mean_absolute_difference_in_changes_between_members_as_percent_of_their_mean_size": 5.8}, "r²SCAN against HSE06": {"on_each_member's_sign": {"agree": 2, "disagree": 0, "too_close_to_tell": 1}, "on_each_pair's_order": {"agree": 3, "disagree": 0}, "mean_difference": -0.633, "mean_absolute_difference_as_percent_of_the_mean_size": 40.2, "mean_absolute_difference_in_changes_between_members_as_percent_of_their_mean_size": 9.4}}}, {"quantity": "the level +1/0 with the passivant, in eV over the valence edge of GaN", "methods_and_checks": ["Plane-wave PAW DFT, with waves that fade out about a cutoff of 510 eV and end at 561, the one k-point (¼, ¼, ¼) and 0.01 eV of Gaussian smearing. The meta-GGA r²SCAN and the screened hybrid HSE06 each relaxed all the atoms, at a fixed lattice. The learned potential PET-MAD proposed the forms. Each defect is in its lowest held charge, and a group such as OH is whole unless a note says otherwise. A layer's band edges are calculated apart, in the same functional on a k-mesh, and lined up by the potential at its inner atoms. They are the bulk material's, and lack a thin layer's confinement, though a monolayer's are those of the lone sheet. A crystal's have r²SCAN's shift from spin–orbit coupling, which nothing else has, and a glass's lie in the tails of its bands. Against 10 measured activation energies of H₂'s reaction with dangling bonds and of the H's loss, with zero-point terms, HSE06 was 0.35 eV off on average (16% of their size). That missed our marks, but beat predicting no change between like cases. The others' mean misses were: HISS 0.36 eV (17%), r²SCAN 0.39 eV (18%). At the Si and Ge of a channel, its barriers counted from H₂ in the gas were on average 0.33 eV too low (21%), and its energies to free an H atom 0.48 eV too high (18%). Some of the measured barriers count from H₂ dissolved in the oxide, which could move that first error by 0.1 eV (6%) either way. Those are all in Si, SiGe, SiC or SiO₂, and no other material's, passivant's or step's energy was checked. r²SCAN's anharmonic X–H stretches were on average 2.6% from 12 measured ones, some of them on free surfaces. That failed our check, as it did no better between like cases than predicting no change. Against 10 measured levels of dangling bonds at Si and SiC under SiO₂, HSE06 was 0.58 eV off on average (28% of the gap). That failed our check, as it did no better between like cases than predicting no change. On Si its +1/0 levels were on average 0.31 eV too low (28%), and its 0/−1 levels 0.13 eV too high (12%). On SiC those of a C adatom over a second-layer C, which may not be the measured centre, were 2.01 eV too high (62%). On the hollow site, which was tried afterwards, its +1/0 level was 0.43 eV too low (13%), and its 0/−1 level 0.92 eV too high (28%). Against 46 measured levels of main-group defects in bulk crystals, placed in the middle of such stacks' channels, HSE06 gave a value for 43, and was 0.13 eV off on average (7% of the gap). That missed our marks, but beat predicting no change between like cases. Against 24 measured levels of transition metals placed likewise, HSE06 was 0.18 eV off on average (13% of the gap). That passed our check. Against 9 measured levels in insulators, which are less surely assigned, HSE06 gave a value for 7, and was 0.54 eV off on average (8% of the insulator's calculated gap), mostly too low. That missed our marks, but beat predicting no change between like cases. Against 36 measured valence offsets at insulators, HSE06 was 0.73 eV off on average (36% of their size), mostly too low. That missed our marks, but beat predicting no change between like cases. HSE06's isotropic hyperfine couplings were a median of 22% from 9 measured ones. That missed our marks, but beat predicting no change between like cases. For Si₃N₄ on the polar faces of GaN, the HSE06 barrier for holes from amorphous Si₃N₄ into GaN, at its (0001) face, is 0.10 eV (23%) over the median of 4 laboratories' measurements, which span 1.6 eV. For Si₃N₄ on the polar faces of GaN, the HSE06 barrier for holes from GaN into amorphous Si₃N₄, at its (000-1) face, is 0.51 eV (11% of the latter layer's calculated gap) under the median of 2 laboratories' measurements. At the nitride's K centre (a dangling bond on Si with three N behind it), HSE06 had the neutral's spin on that Si, as measured, at 6 of 6 sites, and the measured negative U at 2 of 6 sites (with no value at 1). The mean of its two levels was 1.22 eV too low (27% of the gap). This is no independent check. "], "members": [{"member": "2 F", "note": "In HSE06 these two charges are never the lowest together. ", "HSE06": 3.13, "HISS": 3.24, "TASK": 3.07, "r²SCAN": 2.48}, {"member": "H", "note": "In HSE06 these two charges are never the lowest together. In HSE06's charge +2 the passivant has left the vacancy's neighbours, and bonds only to N1. The vacancy has itself moved or spread, so that charge's energies and levels include a rearrangement. In HSE06's charge +1 the passivant has left the vacancy's neighbours, and bonds only to N244. That charge's energies and levels are those of the open vacancy with the passivant beside it. In HSE06's charge 0 the passivant has left the vacancy's neighbours, and bonds only to N244. That charge's energies and levels are those of the open vacancy with the passivant beside it. This site's other passivants may count from the higher form, so their energies needn't compare with these. Bare: In charge +1, as in the passivated +2, N251 has passed from Si226 to Si192, and Si187 has bonded to Si226. The levels with +1 include that rebonding.", "HSE06": 1.17, "HISS": 1.48, "TASK": 0.84, "r²SCAN": 0.74}, {"member": "O", "note": "In HSE06 these two charges are never the lowest together. ", "HSE06": 3.68, "HISS": 3.98, "TASK": 3.43, "r²SCAN": 3.0}], "agreement": {"margin": 0.05, "HISS against HSE06": {"on_each_member's_sign": {"agree": 3, "disagree": 0}, "on_each_pair's_order": {"agree": 3, "disagree": 0}, "mean_difference": 0.24, "mean_absolute_difference_as_percent_of_the_mean_size": 9.0, "mean_absolute_difference_in_changes_between_members_as_percent_of_their_mean_size": 8.0}, "TASK against HSE06": {"on_each_member's_sign": {"agree": 3, "disagree": 0}, "on_each_pair's_order": {"agree": 3, "disagree": 0}, "mean_difference": -0.213, "mean_absolute_difference_as_percent_of_the_mean_size": 8.0, "mean_absolute_difference_in_changes_between_members_as_percent_of_their_mean_size": 10.8}, "r²SCAN against HSE06": {"on_each_member's_sign": {"agree": 3, "disagree": 0}, "on_each_pair's_order": {"agree": 3, "disagree": 0}, "mean_difference": -0.587, "mean_absolute_difference_as_percent_of_the_mean_size": 22.1, "mean_absolute_difference_in_changes_between_members_as_percent_of_their_mean_size": 10.0}}}, {"quantity": "the level +1/−1 with the passivant, in eV over the valence edge of GaN", "methods_and_checks": ["Plane-wave PAW DFT, with waves that fade out about a cutoff of 510 eV and end at 561, the one k-point (¼, ¼, ¼) and 0.01 eV of Gaussian smearing. The meta-GGA r²SCAN and the screened hybrid HSE06 each relaxed all the atoms, at a fixed lattice. The learned potential PET-MAD proposed the forms. Each defect is in its lowest held charge, and a group such as OH is whole unless a note says otherwise. A layer's band edges are calculated apart, in the same functional on a k-mesh, and lined up by the potential at its inner atoms. They are the bulk material's, and lack a thin layer's confinement, though a monolayer's are those of the lone sheet. A crystal's have r²SCAN's shift from spin–orbit coupling, which nothing else has, and a glass's lie in the tails of its bands. Against 10 measured activation energies of H₂'s reaction with dangling bonds and of the H's loss, with zero-point terms, HSE06 was 0.35 eV off on average (16% of their size). That missed our marks, but beat predicting no change between like cases. The others' mean misses were: HISS 0.36 eV (17%), r²SCAN 0.39 eV (18%). At the Si and Ge of a channel, its barriers counted from H₂ in the gas were on average 0.33 eV too low (21%), and its energies to free an H atom 0.48 eV too high (18%). Some of the measured barriers count from H₂ dissolved in the oxide, which could move that first error by 0.1 eV (6%) either way. Those are all in Si, SiGe, SiC or SiO₂, and no other material's, passivant's or step's energy was checked. r²SCAN's anharmonic X–H stretches were on average 2.6% from 12 measured ones, some of them on free surfaces. That failed our check, as it did no better between like cases than predicting no change. Against 10 measured levels of dangling bonds at Si and SiC under SiO₂, HSE06 was 0.58 eV off on average (28% of the gap). That failed our check, as it did no better between like cases than predicting no change. On Si its +1/0 levels were on average 0.31 eV too low (28%), and its 0/−1 levels 0.13 eV too high (12%). On SiC those of a C adatom over a second-layer C, which may not be the measured centre, were 2.01 eV too high (62%). On the hollow site, which was tried afterwards, its +1/0 level was 0.43 eV too low (13%), and its 0/−1 level 0.92 eV too high (28%). Against 46 measured levels of main-group defects in bulk crystals, placed in the middle of such stacks' channels, HSE06 gave a value for 43, and was 0.13 eV off on average (7% of the gap). That missed our marks, but beat predicting no change between like cases. Against 24 measured levels of transition metals placed likewise, HSE06 was 0.18 eV off on average (13% of the gap). That passed our check. Against 9 measured levels in insulators, which are less surely assigned, HSE06 gave a value for 7, and was 0.54 eV off on average (8% of the insulator's calculated gap), mostly too low. That missed our marks, but beat predicting no change between like cases. Against 36 measured valence offsets at insulators, HSE06 was 0.73 eV off on average (36% of their size), mostly too low. That missed our marks, but beat predicting no change between like cases. HSE06's isotropic hyperfine couplings were a median of 22% from 9 measured ones. That missed our marks, but beat predicting no change between like cases. For Si₃N₄ on the polar faces of GaN, the HSE06 barrier for holes from amorphous Si₃N₄ into GaN, at its (0001) face, is 0.10 eV (23%) over the median of 4 laboratories' measurements, which span 1.6 eV. For Si₃N₄ on the polar faces of GaN, the HSE06 barrier for holes from GaN into amorphous Si₃N₄, at its (000-1) face, is 0.51 eV (11% of the latter layer's calculated gap) under the median of 2 laboratories' measurements. At the nitride's K centre (a dangling bond on Si with three N behind it), HSE06 had the neutral's spin on that Si, as measured, at 6 of 6 sites, and the measured negative U at 2 of 6 sites (with no value at 1). The mean of its two levels was 1.22 eV too low (27% of the gap). This is no independent check. "], "members": [{"member": "2 F", "HSE06": 2.27, "HISS": 2.46, "TASK": 2.07, "r²SCAN": 1.68}, {"member": "O", "HSE06": 2.54, "HISS": 2.81, "TASK": 2.17, "r²SCAN": 1.94}], "agreement": {"margin": 0.05, "HISS against HSE06": {"on_each_member's_sign": {"agree": 2, "disagree": 0}, "on_each_pair's_order": {"agree": 1, "disagree": 0}, "mean_difference": 0.23, "mean_absolute_difference_as_percent_of_the_mean_size": 9.6, "mean_absolute_difference_in_changes_between_members_as_percent_of_their_mean_size": 29.6}, "TASK against HSE06": {"on_each_member's_sign": {"agree": 2, "disagree": 0}, "on_each_pair's_order": {"agree": 1, "disagree": 0}, "mean_difference": -0.285, "mean_absolute_difference_as_percent_of_the_mean_size": 11.9, "mean_absolute_difference_in_changes_between_members_as_percent_of_their_mean_size": 63.0}, "r²SCAN against HSE06": {"on_each_member's_sign": {"agree": 2, "disagree": 0}, "on_each_pair's_order": {"agree": 1, "disagree": 0}, "mean_difference": -0.595, "mean_absolute_difference_as_percent_of_the_mean_size": 24.7, "mean_absolute_difference_in_changes_between_members_as_percent_of_their_mean_size": 3.7}}}, {"quantity": "the level 0/−1 with the passivant, in eV over the valence edge of GaN", "methods_and_checks": ["Plane-wave PAW DFT, with waves that fade out about a cutoff of 510 eV and end at 561, the one k-point (¼, ¼, ¼) and 0.01 eV of Gaussian smearing. The meta-GGA r²SCAN and the screened hybrid HSE06 each relaxed all the atoms, at a fixed lattice. The learned potential PET-MAD proposed the forms. Each defect is in its lowest held charge, and a group such as OH is whole unless a note says otherwise. A layer's band edges are calculated apart, in the same functional on a k-mesh, and lined up by the potential at its inner atoms. They are the bulk material's, and lack a thin layer's confinement, though a monolayer's are those of the lone sheet. A crystal's have r²SCAN's shift from spin–orbit coupling, which nothing else has, and a glass's lie in the tails of its bands. Against 10 measured activation energies of H₂'s reaction with dangling bonds and of the H's loss, with zero-point terms, HSE06 was 0.35 eV off on average (16% of their size). That missed our marks, but beat predicting no change between like cases. The others' mean misses were: HISS 0.36 eV (17%), r²SCAN 0.39 eV (18%). At the Si and Ge of a channel, its barriers counted from H₂ in the gas were on average 0.33 eV too low (21%), and its energies to free an H atom 0.48 eV too high (18%). Some of the measured barriers count from H₂ dissolved in the oxide, which could move that first error by 0.1 eV (6%) either way. Those are all in Si, SiGe, SiC or SiO₂, and no other material's, passivant's or step's energy was checked. r²SCAN's anharmonic X–H stretches were on average 2.6% from 12 measured ones, some of them on free surfaces. That failed our check, as it did no better between like cases than predicting no change. Against 10 measured levels of dangling bonds at Si and SiC under SiO₂, HSE06 was 0.58 eV off on average (28% of the gap). That failed our check, as it did no better between like cases than predicting no change. On Si its +1/0 levels were on average 0.31 eV too low (28%), and its 0/−1 levels 0.13 eV too high (12%). On SiC those of a C adatom over a second-layer C, which may not be the measured centre, were 2.01 eV too high (62%). On the hollow site, which was tried afterwards, its +1/0 level was 0.43 eV too low (13%), and its 0/−1 level 0.92 eV too high (28%). Against 46 measured levels of main-group defects in bulk crystals, placed in the middle of such stacks' channels, HSE06 gave a value for 43, and was 0.13 eV off on average (7% of the gap). That missed our marks, but beat predicting no change between like cases. Against 24 measured levels of transition metals placed likewise, HSE06 was 0.18 eV off on average (13% of the gap). That passed our check. Against 9 measured levels in insulators, which are less surely assigned, HSE06 gave a value for 7, and was 0.54 eV off on average (8% of the insulator's calculated gap), mostly too low. That missed our marks, but beat predicting no change between like cases. Against 36 measured valence offsets at insulators, HSE06 was 0.73 eV off on average (36% of their size), mostly too low. That missed our marks, but beat predicting no change between like cases. HSE06's isotropic hyperfine couplings were a median of 22% from 9 measured ones. That missed our marks, but beat predicting no change between like cases. For Si₃N₄ on the polar faces of GaN, the HSE06 barrier for holes from amorphous Si₃N₄ into GaN, at its (0001) face, is 0.10 eV (23%) over the median of 4 laboratories' measurements, which span 1.6 eV. For Si₃N₄ on the polar faces of GaN, the HSE06 barrier for holes from GaN into amorphous Si₃N₄, at its (000-1) face, is 0.51 eV (11% of the latter layer's calculated gap) under the median of 2 laboratories' measurements. At the nitride's K centre (a dangling bond on Si with three N behind it), HSE06 had the neutral's spin on that Si, as measured, at 6 of 6 sites, and the measured negative U at 2 of 6 sites (with no value at 1). The mean of its two levels was 1.22 eV too low (27% of the gap). This is no independent check. "], "members": [{"member": "2 F", "note": "In HSE06 these two charges are never the lowest together. ", "HSE06": 1.41, "TASK": 1.07, "r²SCAN": 0.88}, {"member": "O", "note": "In HSE06 these two charges are never the lowest together. ", "HSE06": 1.39, "HISS": 1.63, "TASK": 0.91, "r²SCAN": 0.87}]}, {"quantity": "the level +2/0 with the passivant, in eV over the valence edge of GaN", "methods_and_checks": ["Plane-wave PAW DFT, with waves that fade out about a cutoff of 510 eV and end at 561, the one k-point (¼, ¼, ¼) and 0.01 eV of Gaussian smearing. The meta-GGA r²SCAN and the screened hybrid HSE06 each relaxed all the atoms, at a fixed lattice. The learned potential PET-MAD proposed the forms. Each defect is in its lowest held charge, and a group such as OH is whole unless a note says otherwise. A layer's band edges are calculated apart, in the same functional on a k-mesh, and lined up by the potential at its inner atoms. They are the bulk material's, and lack a thin layer's confinement, though a monolayer's are those of the lone sheet. A crystal's have r²SCAN's shift from spin–orbit coupling, which nothing else has, and a glass's lie in the tails of its bands. Against 10 measured activation energies of H₂'s reaction with dangling bonds and of the H's loss, with zero-point terms, HSE06 was 0.35 eV off on average (16% of their size). That missed our marks, but beat predicting no change between like cases. The others' mean misses were: HISS 0.36 eV (17%), r²SCAN 0.39 eV (18%). At the Si and Ge of a channel, its barriers counted from H₂ in the gas were on average 0.33 eV too low (21%), and its energies to free an H atom 0.48 eV too high (18%). Some of the measured barriers count from H₂ dissolved in the oxide, which could move that first error by 0.1 eV (6%) either way. Those are all in Si, SiGe, SiC or SiO₂, and no other material's, passivant's or step's energy was checked. r²SCAN's anharmonic X–H stretches were on average 2.6% from 12 measured ones, some of them on free surfaces. That failed our check, as it did no better between like cases than predicting no change. Against 10 measured levels of dangling bonds at Si and SiC under SiO₂, HSE06 was 0.58 eV off on average (28% of the gap). That failed our check, as it did no better between like cases than predicting no change. On Si its +1/0 levels were on average 0.31 eV too low (28%), and its 0/−1 levels 0.13 eV too high (12%). On SiC those of a C adatom over a second-layer C, which may not be the measured centre, were 2.01 eV too high (62%). On the hollow site, which was tried afterwards, its +1/0 level was 0.43 eV too low (13%), and its 0/−1 level 0.92 eV too high (28%). Against 46 measured levels of main-group defects in bulk crystals, placed in the middle of such stacks' channels, HSE06 gave a value for 43, and was 0.13 eV off on average (7% of the gap). That missed our marks, but beat predicting no change between like cases. Against 24 measured levels of transition metals placed likewise, HSE06 was 0.18 eV off on average (13% of the gap). That passed our check. Against 9 measured levels in insulators, which are less surely assigned, HSE06 gave a value for 7, and was 0.54 eV off on average (8% of the insulator's calculated gap), mostly too low. That missed our marks, but beat predicting no change between like cases. Against 36 measured valence offsets at insulators, HSE06 was 0.73 eV off on average (36% of their size), mostly too low. That missed our marks, but beat predicting no change between like cases. HSE06's isotropic hyperfine couplings were a median of 22% from 9 measured ones. That missed our marks, but beat predicting no change between like cases. For Si₃N₄ on the polar faces of GaN, the HSE06 barrier for holes from amorphous Si₃N₄ into GaN, at its (0001) face, is 0.10 eV (23%) over the median of 4 laboratories' measurements, which span 1.6 eV. For Si₃N₄ on the polar faces of GaN, the HSE06 barrier for holes from GaN into amorphous Si₃N₄, at its (000-1) face, is 0.51 eV (11% of the latter layer's calculated gap) under the median of 2 laboratories' measurements. At the nitride's K centre (a dangling bond on Si with three N behind it), HSE06 had the neutral's spin on that Si, as measured, at 6 of 6 sites, and the measured negative U at 2 of 6 sites (with no value at 1). The mean of its two levels was 1.22 eV too low (27% of the gap). This is no independent check. "], "members": [{"member": "F", "HSE06": 1.83, "HISS": 2.19, "TASK": 1.55, "r²SCAN": 1.26}, {"member": "H", "note": "In HSE06's charge +2 the passivant has left the vacancy's neighbours, and bonds only to N1. The vacancy has itself moved or spread, so that charge's energies and levels include a rearrangement. In HSE06's charge +1 the passivant has left the vacancy's neighbours, and bonds only to N244. That charge's energies and levels are those of the open vacancy with the passivant beside it. In HSE06's charge 0 the passivant has left the vacancy's neighbours, and bonds only to N244. That charge's energies and levels are those of the open vacancy with the passivant beside it. This site's other passivants may count from the higher form, so their energies needn't compare with these. Bare: In charge +1, as in the passivated +2, N251 has passed from Si226 to Si192, and Si187 has bonded to Si226. The levels with +1 include that rebonding.", "HSE06": 2.64, "HISS": 3.06, "TASK": 2.22, "r²SCAN": 1.99}], "agreement": {"margin": 0.05, "HISS against HSE06": {"on_each_member's_sign": {"agree": 2, "disagree": 0}, "on_each_pair's_order": {"agree": 1, "disagree": 0}, "mean_difference": 0.39, "mean_absolute_difference_as_percent_of_the_mean_size": 17.4, "mean_absolute_difference_in_changes_between_members_as_percent_of_their_mean_size": 7.4}, "TASK against HSE06": {"on_each_member's_sign": {"agree": 2, "disagree": 0}, "on_each_pair's_order": {"agree": 1, "disagree": 0}, "mean_difference": -0.35, "mean_absolute_difference_as_percent_of_the_mean_size": 15.7, "mean_absolute_difference_in_changes_between_members_as_percent_of_their_mean_size": 17.3}, "r²SCAN against HSE06": {"on_each_member's_sign": {"agree": 2, "disagree": 0}, "on_each_pair's_order": {"agree": 1, "disagree": 0}, "mean_difference": -0.61, "mean_absolute_difference_as_percent_of_the_mean_size": 27.3, "mean_absolute_difference_in_changes_between_members_as_percent_of_their_mean_size": 9.9}}}]}